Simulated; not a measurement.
{"formula": "Ca5As2OS", "space_group": "Cmc2_1", "property": "Bader charges", "method": {"name": "r²SCAN, with Bader's analysis of the density", "program": "our DFT code", "known_error": "In our tests on over 100 crystals, our DFT code's and VASP's mean charges of an element differed by 0.01 e in the median, and by about 0.3 e at most, in perchlorates, where our DFT code's match a calculation with all the electrons."}, "notes": ["Sites are numbered by element in the order of the structure's list, and are given only where an element's atoms differ by 0.05 e or more.", "A Bader charge is not an oxidation state: in a salt it's usually smaller, and in an alloy it also counts how the atoms share the space.", "Our own script averages the atoms' charges, and gives any maximum of the density on a bond between two like atoms of a non-metal or metalloid to those atoms.", "The remaining notes are on the crystal's structure and ground state.", "The gap in r²SCAN is typically 20 to 30% too narrow, by our tests."], "values": {"mean_charges_e": {"Ca": 1.44, "As": -2.08, "O": -1.53, "S": -1.54}, "charges_of_unlike_sites_e": {"Ca1": 1.4, "Ca2": 1.45, "Ca3": 1.46, "Ca4": 1.43, "Ca5": 1.48}, "mean_basin_volumes_Å3": {"Ca": 14.4, "As": 43.1, "O": 18.6, "S": 32.1}}, "structure": {"cell": {"a": 4.186, "b": 16.77, "c": 11.892}, "sites": [["Ca", "4a", 0, 0.0084, 0], ["Ca", "4a", 0, 0.1337, 0.2242], ["Ca", "4a", 0, 0.1705, 0.5872], ["Ca", "4a", 0, 0.212, 0.8955], ["Ca", "4a", 0, 0.4635, 0.2417], ["As", "4a", 0, 0.3663, 0.535], ["As", "4a", 0, 0.3915, 0.9102], ["O", "4a", 0, 0.0368, 0.6744], ["S", "4a", 0, 0.2969, 0.2338]], "relaxed_in": "r²SCAN", "starting_structure": "a calculated one from the Alexandria database"}, "ground_state": {"method": "r²SCAN", "program": "our DFT code", "energy_above_hull_meV_per_atom": 93, "magnetic_order": "none"}, "run_times": {"this_property": ["Our DFT code, r²SCAN single point with Bader charges (18 atoms, 120 k-points): 58 s on 4 vCPUs (AMD EPYC)."]}}